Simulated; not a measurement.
{"formula": "In2GaAs3", "space_group": "I-4m2", "property": "refractive index and optical absorption", "method": {"name": "r²SCAN+rVV10 by independent particles, moved to HSE06's gap, without excitons, local fields, phonons or spin–orbit coupling", "program": "dft", "known_error": "In our tests on 54 crystals with direct gaps over 1.2 eV, it missed the refractive index measured below the gap by 3% on average, while Abbe numbers were about a quarter too high, and absorption near the edge was often only half the measured."}, "caution": "Some of these results are doubtful; see the notes after them.", "structure": {"cell": {"a": 4.19, "c": 17.896}, "sites": [["In", "4e", 0, 0, 0.3372], ["Ga", "2a", 0, 0, 0], ["As", "2c", 0, 0.5, 0.25], ["As", "4f", 0, 0.5, 0.5748]], "relaxed_in": "r²SCAN+rVV10", "starting_structure": "a calculated one from the Materials Project"}, "values": {"refractive_index_at_long_wavelengths": 3.43, "electronic_permittivity": 11.7, "refractive_index_at_589_nm": 3.92, "refractive_index_at_589_nm_by_polarisation": {"across c": 3.91, "along c": 3.92}, "birefringence_at_long_wavelengths": 0.029, "birefringence_at_589_nm": 0.011, "abbe_number": null, "onset_of_direct_absorption_at_1_per_μm_eV": 0.69, "onset_above_band_gap_eV": 0.11, "onset_of_direct_absorption_at_10_per_μm_eV": 2.16, "direct_absorption_at_589_nm_per_μm": 9.1, "efficiency_of_an_ideal_solar_cell_0.5_μm_thick_by_direct_absorption_percent": 17.0}, "ground_state": {"method": "r²SCAN+rVV10", "program": "dft", "energy_above_hull_meV_per_atom": 21, "magnetic_order": "none"}, "notes_on_the_results": {"notes": ["Every transition is moved up by 0.33 eV, which makes the least direct gap 0.59 eV, as in HSE06. That is also its band gap.", "The transition across r²SCAN+rVV10's least direct gap, at Γ, is allowed: its Kane energy 2|p|²/m is 9.7 eV, as a mean over polarisations (15 across c and 0.00 along c). That is summed over the 2 transitions within about 0.03 eV of the lowest. Another strong transition lies only 0.13 eV higher, and isn't counted.", "Some polarisation reaches 1 per μm at 0.64 eV, and at 0.78 eV all of them do, a spread of 0.15 eV. By axis, it is first reached at 0.64 eV across c and 0.78 eV along c.", "Up to 8 eV, the mean ε₂, smoothed, has a peak of 23 at 4.7 eV.", "Light of 589 nm lies above the direct gap, so the index there is the real part of a complex one, which we haven't tested and which can change fast with the wavelength. The mean index rises by 0.3413 from 656 to 486 nm, for an Abbe number of 8.6, which doesn't count, since the crystal absorbs at or near those wavelengths.", "Sunlight (AM1.5G) offers 63.0 mA/cm² above the band gap of 0.59 eV, of which a film 500 nm thick on a mirror, with no reflection at its front, absorbs 58.4. With only the radiative loss of a perfect absorber with that gap, a film's efficiency would be 17.0%. That is as uncertain as the absorption near the edge.", "The shift exceeds the gap that it corrects, so the strength of the absorption near the edge is uncertain.", "Spin–orbit coupling, which is left out, narrows the least direct gap by 0.13 eV, and may move the onsets by as much.", "The onsets share the error of HSE06's gap. In our tests on 27 semiconductors to which it gave under 1 eV, HSE06 missed the measured gap by 0.2 eV on average.", "The remaining notes are on the crystal's structure and ground state.", "In r²SCAN+rVV10, a gap as narrow as this crystal's is often half the real one, or less."]}, "run_times": {"this_property": ["HSE06 single point (6 atoms, 147 k-points): 33 s on 16 vCPUs (AMD EPYC).", "HSE06 single point with band energies (6 atoms, 147 k-points, bands at 3 k-points): 75 s on 16 vCPUs (AMD EPYC).", "r²SCAN+rVV10 single point with independent-particle optics, 2 runs (6 atoms, 243 k-points): 33 s (1 k-point for the optics, 9 empty bands) and 7.5 min (29 empty bands) on 4 vCPUs (Intel Xeon).", "Together these used 61 vCPU-minutes."]}}